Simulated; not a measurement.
{"formula": "KNiAsO4·H2O", "space_group": "Pmn2_1", "property": "effective masses", "method": {"name": "r²SCAN+U without spin–orbit coupling or phonons, as the bare bands' conductivity masses, averaged over each edge's carriers at 300 K", "program": "The DFT code and BoltzTraP2 26.3.1"}, "notes": ["A carrier's mass is the harmonic mean over directions.", "The distance to the next band is the least at one k-point, among the states within 0.1 eV of the edge.", "The moments are held in their order, which a real crystal may have lost at 300 K. Another order, even of nearly the same energy, can halve or double a heavy mass.", "Values are capped at 50 mₑ. A heavier mass is only rough, and the interpolation's noise can make it far too light.", "These masses can depend strongly on the U, and with the same U two codes differed by a quarter in one of our tests. Real carriers in such a crystal may hop as small polarons, which are left out.", "Coordinates of k are in the reciprocal axes of the conventional cell.", "The remaining notes are on the crystal's structure and ground state.", "In our tests on oxides of divalent Mn or Ni, the gap in r²SCAN with a U was mostly too narrow, by up to 1.8 eV.", "r²SCAN+U can choose the wrong magnetic order, or give one to a crystal that really has none."], "caution": "Some of these results are doubtful; see the notes after them.", "values": {"electron_mass_mₑ": 0.48, "electron_masses_by_direction_mₑ": {"along c": 0.44, "along a": 0.47, "along b": 0.55}, "electron_density_of_states_mass_mₑ": 0.47, "effective_density_of_conduction_states_at_300_K_per_cm3": 8.1e+18, "conduction_bottom_at": "Γ", "distance_to_the_next_conduction_band_of_its_spin_eV": 0.42, "hole_mass_mₑ": 7.3, "hole_masses_by_direction_mₑ": {"along a": 2.7, "along c": 31, "along b": "over 50"}, "hole_density_of_states_mass_mₑ": 9.5, "effective_density_of_valence_states_at_300_K_per_cm3": 7.3e+20, "valence_top_at": "zone-boundary point k = (0, 0.5, 0.5)", "distance_to_the_next_valence_band_of_its_spin_eV": 0.06}, "structure": {"cell": {"a": 5.641, "b": 8.417, "c": 4.838}, "sites": [["K", "2a", 0, 0.0471, 0], ["Ni", "2a", 0, 0.4864, 0.1337], ["H", "4b", 0.1381, 0.3103, 0.5373], ["As", "2a", 0, 0.7126, 0.5623], ["O", "2a", 0, 0.2956, 0.4178], ["O", "2a", 0, 0.6882, 0.9071], ["O", "2a", 0, 0.9068, 0.4947], ["O", "4b", 0.2344, 0.6171, 0.4061]], "relaxed_in": "r²SCAN+U (U = 2.4 eV on Ni)", "starting_structure": "a calculated one from the Open Quantum Materials Database"}, "ground_state": {"method": "r²SCAN+U", "program": "dft", "energy_above_hull_meV_per_atom": 3, "magnetic_order": "antiferromagnetic"}, "notes_on_the_results": {"notes": ["Holes, whose edge lies at the zone-boundary point k = (0, 0.5, 0.5): 2.68 mₑ along a, 30.7 along c and 410 along b, with a harmonic mean of 7.34. Their density-of-states mass, with all bands and valleys, is 9.46 mₑ. At the edge's own wavevector, the next band of its spin lies 0.28 eV lower. Among the states within 0.1 eV of the edge, that vertical distance falls to about 0.06 eV."], "on_the_method": {"known_error": "We have no test on magnets or on bands as narrow as its holes', whose masses depend strongly on the functional and the U, and whose real carriers often hop as small polarons."}}, "run_times": {"this_property": ["r²SCAN+U single point with band energies, 6 runs (20 atoms, 180 k-points, spin-polarised): from 23 s (bands at 128 k-points) to 98 s (bands at 320 k-points) on 16 vCPUs, summing to 5.6 min.", "BoltzTraP2, band interpolation and Boltzmann transport (20 atoms, 10 bands, 390 irreducible k-points): 21 s on 4 vCPUs (AMD EPYC).", "Together these used 91 vCPU-minutes."]}}